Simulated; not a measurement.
{"formula": "ZnInAlS4", "space_group": "I-4", "property": "infrared spectrum", "method": {"name": "r²SCAN, from the harmonic vibrations at Γ and the Born charges", "program": "dft", "known_error": "In our tests of r²SCAN on 200 measured infrared and Raman lines of 41 crystals, half of the frequencies were within 1.6% and nine in ten within 7%, soft ones worst, but no intensity was compared with a measurement."}, "notes": ["By symmetry, the optical modes are 3A, seen in Raman spectra alone; and 5B + 5E, seen in both Raman and infrared spectra.", "Only a few kinds of bond are examined in naming a mode's motion, so it may also stretch others.", "The lines are at their harmonic, transverse frequencies. Stability away from Γ wasn't calculated. Intensities are areas, averaged over directions and for a mole of the formula as it's written. A relative one has the largest as 100, and is null where symmetry forbids the line. Brackets give the direction of the field that is absorbed. Only the main shares of the kinetic energy are given.", "The remaining notes are on the crystal's structure and ground state.", "The gap in r²SCAN is typically 20 to 30% too narrow, by our tests."], "values": {"infrared_active_lines": 10, "strongest_line_cm-1": 411, "its_intensity_km_per_mol": 1028, "total_intensity_km_per_mol": 2470, "highest_polar_longitudinal_frequency_cm-1": 485, "lines": [{"frequency_cm-1": 93, "symmetry": "E (⊥ c)", "relative_intensity": 4, "raman_active": true, "kinetic_energy": "In 39%, Zn 35%, S 27%"}, {"frequency_cm-1": 112, "symmetry": "B (∥ c)", "relative_intensity": 0, "raman_active": true, "kinetic_energy": "In 50%, S 22%, Al 17%"}, {"frequency_cm-1": 139, "symmetry": "B (∥ c)", "relative_intensity": 10, "raman_active": true, "kinetic_energy": "Zn 53%, S 42%"}, {"frequency_cm-1": 161, "symmetry": "E (⊥ c)", "relative_intensity": 5, "raman_active": true, "kinetic_energy": "S 54%, Al 22%, Zn 20%"}, {"frequency_cm-1": 212, "symmetry": "A", "relative_intensity": null, "raman_active": true, "kinetic_energy": "S 100%"}, {"frequency_cm-1": 263, "symmetry": "E (⊥ c)", "relative_intensity": 39, "raman_active": true, "kinetic_energy": "S 58%, Zn 20%", "motion": "stretches Zn–S"}, {"frequency_cm-1": 282, "symmetry": "B (∥ c)", "relative_intensity": 6, "raman_active": true, "kinetic_energy": "S 80%, Zn 17%", "motion": "stretches Zn–S"}, {"frequency_cm-1": 310, "symmetry": "E (⊥ c)", "relative_intensity": 26, "raman_active": true, "kinetic_energy": "S 83%"}, {"frequency_cm-1": 322, "symmetry": "A", "relative_intensity": null, "raman_active": true, "kinetic_energy": "S 100%"}, {"frequency_cm-1": 330, "symmetry": "B (∥ c)", "relative_intensity": 19, "raman_active": true, "kinetic_energy": "S 82%"}, {"frequency_cm-1": 348, "symmetry": "A", "relative_intensity": null, "raman_active": true, "kinetic_energy": "S 100%"}, {"frequency_cm-1": 411, "symmetry": "E (⊥ c)", "relative_intensity": 100, "raman_active": true, "kinetic_energy": "Al 60%, S 40%", "motion": "stretches Al–S"}, {"frequency_cm-1": 458, "symmetry": "B (∥ c)", "relative_intensity": 32, "raman_active": true, "kinetic_energy": "Al 63%, S 37%", "motion": "stretches Al–S"}]}, "structure": {"cell": {"a": 5.389, "c": 10.817}, "sites": [["Zn", "2a", 0, 0, 0], ["In", "2c", 0, 0.5, 0.25], ["Al", "2d", 0, 0.5, 0.75], ["S", "8g", 0.2275, 0.2624, 0.6196]], "relaxed_in": "r²SCAN", "starting_structure": "a calculated one from the Alexandria database"}, "ground_state": {"method": "r²SCAN", "program": "dft", "energy_above_hull_meV_per_atom": 9, "magnetic_order": "none"}, "notes_on_the_results": {"notes": ["The Born charges, as means over directions and each element's atoms, are 2.00 for Zn, 2.83 for In, 2.54 for Al and −1.84 for S. A line's dipole needn't follow from the mean Born charges, since their principal values run from −2.43 to −1.07 for S."]}, "run_times": {"this_property": ["r²SCAN DFPT Γ-point phonons, permittivity and Born charges with their ground state (7 atoms, 5×5×5 k-mesh, further k-points of its own for the field's response): 27 s on 16 vCPUs (Intel Xeon)."]}}